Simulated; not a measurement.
{"formula": "Y2NiAl8", "space_group": "P4/mmm", "property": "Bader charges", "method": {"name": "r²SCAN, with Bader's analysis of the density", "program": "our DFT code", "known_error": "In our tests on over 100 crystals, our DFT code's and VASP's mean charges of an element differed by 0.01 e in the median, and by about 0.3 e at most, in perchlorates, where our DFT code's match a calculation with all the electrons."}, "notes": ["Sites are numbered by element in the order of the structure's list, and are given only where an element's atoms differ by 0.05 e or more.", "A Bader charge is not an oxidation state: in a salt it's usually smaller, and in an alloy it also counts how the atoms share the space.", "Our own script averages the atoms' charges, and gives any maximum of the density on a bond between two like atoms of a non-metal or metalloid to those atoms.", "Electrons between the atoms, as in an electride, count as an atom's unless the density has a maximum there."], "structure": {"cell": {"a": 4.219, "c": 11.044}, "sites": [["Y", "2g", 0, 0, 0.3082], ["Ni", "1a", 0, 0, 0], ["Al", "2e", 0, 0.5, 0.5], ["Al", "2h", 0.5, 0.5, 0.3026], ["Al", "4i", 0, 0.5, 0.1184]], "relaxed_in": "r²SCAN", "starting_structure": "a calculated one from the Alexandria database"}, "values": {"mean_charges_e": {"Y": 1.26, "Ni": -3.36, "Al": 0.1}, "charges_of_unlike_sites_e": {"Al1": -0.43, "Al2": -0.45, "Al3": 0.65}, "mean_basin_volumes_Å3": {"Y": 15.4, "Ni": 28.3, "Al": 17.2}}, "ground_state": {"method": "r²SCAN", "program": "our DFT code", "energy_above_hull_meV_per_atom": 34, "magnetic_order": "none"}, "run_times": {"this_property": ["Our DFT code, r²SCAN single point with Bader charges (11 atoms, 432 k-points): 28 s on 4 vCPUs (AMD EPYC)."]}}